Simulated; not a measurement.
{"formula": "AgIn2AsTe2", "space_group": "I-4m2", "property": "phonon spectrum", "method": {"name": "harmonic phonons by finite displacements in r²SCAN+rVV10", "program": "The DFT code for the forces and phonopy 4.13 for the interpolation, with our own scripts for the force constants and sums", "known_error": "In our tests of r²SCAN on insulators without moments, the highest optical frequency at Γ, without any longitudinal shift, was typically 1.3% from the measured one (91 crystals) and the entropy at 298 K 1.2% (62), with nine in ten within about 6 and 4%, but one soft polar mode was 30% too low."}, "notes": ["The force constants are from frozen waves at 4 distinct wavevectors, on a superlattice that is at least 8 Å across. The softest waves were calculated again with more k-points.", "The band gap in r²SCAN+rVV10 is too small for Born charges, so the LO–TO splitting is left out near Γ, and the top of each band of modes may be too low. So may the highest frequency, and any gap between the bands may be too wide or not be real.", "The sums over the modes are given whether or not the crystal survives to each temperature, and leave out anharmonicity and thermal expansion.", "An instability between the calculated wavevectors could be missed, as could a weak one to a uniform strain.", "The Debye temperature is that of a Debye spectrum with the same mean frequency, and can lie far from the usual one, which rests on the sound waves.", "A negative frequency is an imaginary one.", "Wavevectors q are in the reciprocal axes of the conventional cell.", "The values leave out spin–orbit coupling.", "The remaining notes are on the crystal's structure and ground state.", "r²SCAN+rVV10 puts Cu's and Ag's filled d levels too high, so such a compound's gap is typically 0.6 to 1.1 eV too narrow, and can close.", "With spin–orbit coupling a gap in r²SCAN+rVV10 is usually too narrow, so it needn't be nearer the real one than the gap without."], "caution": "Some of these results are doubtful; see the notes after them.", "values": {"has_imaginary_modes": false, "highest_frequency_cm-1": 216, "optical_frequencies_at_gamma_cm-1": [27, 27, 47, 47, 99, 103, 133, 133, 150, 161, 161, 184, 207, 208, 208], "frequencies_at_zone_boundary_cm-1": {"q = (1/2, 0, 1/2)": [19, 31, 38, 41, 48, 52, 93, 109, 118, 133, 145, 154, 161, 167, 172, 203, 208, 208], "q = (0, 0, 1)": [21, 21, 27, 27, 44, 44, 54, 58, 121, 133, 133, 154, 161, 161, 184, 208, 208, 216], "q = (1/2, 1/2, 0)": [24, 39, 49, 53, 54, 58, 111, 120, 126, 146, 151, 153, 153, 165, 168, 203, 204, 205]}, "dispersion_cm-1": {"(ζ, 0, 0)": {"ζ = 0": [0, 0, 0, 27, 27, 47, 47, 99, 103, 133, 133, 150, 161, 161, 184, 207, 208, 208], "ζ = 1/4*": [19, 20, 28, 40, 44, 61, 64, 104, 107, 133, 139, 150, 161, 166, 175, 204, 208, 209], "ζ = 1/2*": [20, 34, 37, 41, 43, 53, 93, 109, 118, 133, 145, 154, 161, 167, 172, 203, 208, 208], "ζ = 3/4*": [17, 21, 28, 30, 44, 56, 83, 90, 117, 133, 139, 150, 161, 166, 176, 208, 209, 210], "ζ = 1": [21, 21, 27, 27, 44, 44, 54, 58, 121, 133, 133, 154, 161, 161, 184, 208, 208, 216]}, "(ζ, ζ, 0)": {"ζ = 0": [0, 0, 0, 27, 27, 47, 47, 99, 103, 133, 133, 150, 161, 161, 184, 207, 208, 208], "ζ = 1/8*": [-15, 19, 31, 36, 45, 53, 60, 99, 103, 133, 137, 149, 161, 164, 178, 205, 208, 209], "ζ = 1/4*": [3, 23, 33, 43, 65, 72, 83, 107, 113, 132, 144, 148, 162, 167, 169, 202, 208, 209], "ζ = 3/8*": [22, 29, 37, 45, 67, 70, 110, 110, 128, 136, 147, 151, 159, 163, 170, 200, 205, 208], "ζ = 1/2": [24, 39, 49, 53, 54, 58, 111, 120, 126, 146, 151, 153, 153, 165, 168, 203, 204, 205]}, "(0, 0, ζ)": {"ζ = 0": [0, 0, 0, 27, 27, 47, 47, 99, 103, 133, 133, 150, 161, 161, 184, 207, 208, 208], "ζ = 1/4*": [8, 8, 15, 27, 27, 46, 46, 91, 110, 133, 133, 150, 161, 161, 184, 208, 208, 209], "ζ = 1/2*": [15, 15, 27, 27, 30, 46, 46, 80, 116, 133, 133, 152, 161, 161, 183, 208, 208, 212], "ζ = 3/4*": [19, 19, 27, 27, 43, 45, 45, 68, 120, 133, 133, 153, 161, 161, 183, 208, 208, 215], "ζ = 1": [21, 21, 27, 27, 44, 44, 54, 58, 121, 133, 133, 154, 161, 161, 184, 208, 208, 216]}}, "density_of_states": {"bin_width_cm-1": 20, "percent_of_modes": [2, 15, 11, 7, 4, 9, 9, 11, 16, 0, 17]}, "mean_frequency_cm-1": 116, "mean_frequency_by_element_cm-1": {"Ag": 81, "In": 116, "As": 166, "Te": 109}, "debye_temperature_of_the_mean_frequency_K": 223, "widest_gap_cm-1": 16, "branch_groups": [{"branches": 15, "range_cm-1": [0, 184], "kinetic_energy_percent": {"Te": 40, "In": 34, "Ag": 20}}, {"branches": 3, "range_cm-1": [200, 216], "kinetic_energy_percent": {"As": 68, "In": 30}}], "zero_point_energy_meV_per_atom": 21.6, "vibrational_free_energy_meV_per_atom": {"50 K": 19, "100 K": 11, "200 K": -19, "298 K": -61, "600 K": -233, "1000 K": -521}, "vibrational_entropy_J_per_K_mol_atoms": {"50 K": 10.2, "100 K": 21.1, "200 K": 36.0, "298 K": 45.5, "600 K": 62.6, "1000 K": 75.3}, "isochoric_heat_capacity_J_per_K_mol_atoms": {"50 K": 11.9, "100 K": 19.2, "200 K": 23.2, "298 K": 24.1, "600 K": 24.7, "1000 K": 24.9}, "isochoric_specific_heat_at_298_K_J_per_g_K": 0.217, "mean_on_site_force_constant_N_per_m": {"Ag": 56, "In": 118, "As": 141, "Te": 111}, "rms_displacement_along_one_axis_at_298_K_Å": null, "rms_displacement_along_one_axis_at_0_K_Å": null, "rms_displacement_by_axis_at_298_K_Å": null}, "structure": {"cell": {"a": 4.424, "c": 19.355}, "sites": [["Ag", "2a", 0, 0, 0], ["In", "4e", 0, 0, 0.326], ["As", "2c", 0, 0.5, 0.25], ["Te", "4f", 0, 0.5, 0.585]], "relaxed_in": "r²SCAN+rVV10", "starting_structure": "a calculated one, made by putting other elements into a structure from the Materials Project or the Crystallography Open Database and relaxing it with the learned potential PET-OMat"}, "ground_state": {"method": "r²SCAN+rVV10", "program": "dft", "energy_above_hull_meV_per_atom": 12, "magnetic_order": "none"}, "notes_on_the_results": {"notes": ["With so small a gap the electrons are smeared by 0.15 eV, as a metal's are, which can put some of them across it.", "No mode is imaginary at the wavevectors that were calculated. Between them the interpolation dips to 15i cm⁻¹ in a few modes, which is probably its own error. Calculated directly at q = (1/6, 1/6, 0), where it gave 14i, the lowest mode is 25 cm⁻¹.", "The zone's boundary is listed only where a wave doubles the cell. The softest mode there has 54% of its kinetic energy on Ag and 45% on Te, and moves the atoms mostly perpendicular to c. Ag moves furthest.", "The displacements are unsettled and may be far off, and the sums at 50 to 200 K are less sure than the rest, since they rest on the longest waves, which the interpolation makes too soft.", "The dispersion's lines are in the reciprocal axes of the conventional cell, and run from Γ up to the wave that doubles the primitive cell. A point with * is interpolated, which is least sure for the lowest branches, and can make a real mode imaginary. On a superlattice under 10 Å across, a low mode with * can be off by half or more, as one was in our test of HfVGe. Here the interpolation may well make the lowest modes too soft. Without the LO–TO splitting, its longitudinal modes may be too low at ζ = 0, and any interpolated point is less sure."]}, "run_times": {"this_property": ["r²SCAN+rVV10 single point (6 atoms, 512 k-points): 27 s on 4 vCPUs (AMD EPYC).", "r²SCAN+rVV10 single point, 56 runs: from 17 s (6 atoms, 1,152 k-points) to 4.5 min (36 atoms, 80 k-points) on 16 vCPUs (AMD EPYC), summing to 74 min.", "phonopy, phonon spectrum and thermal properties from given force constants (6 atoms): 2 s on 4 vCPUs (AMD EPYC).", "phonopy, phonon density of states from given force constants (6 atoms): 2 s on 4 vCPUs (AMD EPYC).", "phonopy, phonon dispersion from given force constants (6 atoms): 1 s on 4 vCPUs (AMD EPYC).", "Together these used 20 vCPU-hours."]}}